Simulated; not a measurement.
{"formula": "CeRh2O5", "space_group": "Pnma", "property": "band gap under pressure", "method": {"name": "r²SCAN, from cells of slightly less and more volume with the shape and atoms relaxed, at 0 K", "program": "dft", "known_error": "In our tests of r²SCAN on nine mostly stiff crystals without moments, the gap's dE/d ln V was on average 1.0 eV from the measured one and its dE/dP 7 meV per GPa, though a soft crystal's error per GPa can be many times that."}, "caution": "The crystal's structure or ground state is in some doubt; see the notes after the results.", "structure": {"cell": {"a": 7.203, "b": 9.83, "c": 5.133}, "sites": [["Ce", "4c", 0.2367, 0.25, 0.2021], ["Rh", "8d", 0.0827, 0.5588, 0.2499], ["O", "4c", 0.3777, 0.25, 0.5829], ["O", "8d", 0.0167, 0.122, 0.4052], ["O", "8d", 0.1663, 0.0554, 0.9336]], "relaxed_in": "r²SCAN", "starting_structure": "a calculated one from the Materials Project"}, "values": {"gap_slope_with_pressure_meV_per_GPa": 4.8, "gap_slope_with_log_volume_eV": -1.05, "least_direct_gap_slope_with_log_volume_eV": -1.07, "hydrostatic_bulk_modulus_GPa": 217}, "ground_state": {"method": "r²SCAN", "program": "dft", "energy_above_hull_meV_per_atom": 0, "band_gap_eV": 0.78, "magnetic_order": "none"}, "notes_on_the_results": {"notes": ["With 2% less and more volume (steps of 0.02 in ln V), and the shape and atoms relaxed, the pressure changes by +4.55 and −4.14 GPa, which is a bulk modulus of 217 GPa. Each 1% of volume changes a by 0.32%, b by 0.35% and c by 0.33%.", "The r²SCAN gap changes by +21 meV when squeezed and by −21 meV when stretched, so dE/d ln V is −1.05 eV and dE/dP is 4.8 meV per GPa.", "The gap stays direct, so the least direct gap has nearly the same slope.", "The remaining notes are on the crystal's structure and ground state.", "In our tests on compounds of Rh, Ir, Pd, Pt or Au with oxygen or a halogen, so narrow a gap in r²SCAN was typically 45 to 65% narrower than HSE06's, which may itself be too wide."]}, "run_times": {"this_property": ["r²SCAN relaxation in a fixed cell, 6 runs (32 atoms, 108 k-points): from 21 s (3 steps) to 72 s (2 steps) on 16 vCPUs, summing to 4.8 min.", "r²SCAN single point with band energies, 3 runs (32 atoms, 72 k-points, bands at 31 k-points): 11 to 29 s each on 16 vCPUs, summing to 63 s.", "Together these used 93 vCPU-minutes."]}}